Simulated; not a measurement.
{"formula": "CrAlGe", "space_group": "P3_212", "property": "magnetic ground state among collinear orders", "method": {"name": "r²SCAN", "program": "dft", "known_error": "On metals of V to Ni other than oxides and halides in our tests, it told rightly whether a magnet has a net moment or is an antiferromagnet in 82 of 96, made strong magnets' net moments 14% too large on average, and gave moments to 13 of 22 that have no magnetic order. Its competing phases and elements may have used any of our builds. Put on one zero, their energies agreed within 0.13 meV per atom in nine of ten, but about one magnetic run in fifty ended in another state."}, "notes": ["The moments are spins alone, and a site's is that within a sphere whose radius is about 0.4 of its atom's shortest bond.", "r²SCAN puts the magnetic metals Cr, Fe and Co too low in energy beside many of their compounds, so one that has been made can seem unstable, most of all where that element is among its competing phases.", "Plain r²SCAN's moments in the antiferromagnetic metals that we tested were about right where the measured ones are large, but 1 to 2 μB too high where those are about 2 μB or less. Plain r²SCAN also gives moments, small or large, to many metals that have no magnetic order.", "r²SCAN's large moments on Cr made several metals' volumes over 5% too large in our tests."], "caution": "Some of these results are doubtful; see the notes after them.", "values": {"magnetic_order": "antiferromagnetic", "kind_of_order_is_decided_in_this_method": true, "net_moment_μB_per_formula_unit": 0.0, "site_moments_μB": {"Cr": [2.75, -2.75]}, "list_of_orders": [{"order": "the ground state's order (spins opposed in all of the Cr–Cr pairs at 3.26 Å and all at 3.29 Å)", "energy_meV_per_magnetic_atom": -174}, {"order": "spins opposed in none of the Cr–Cr pairs at 3.26 Å and 2/3 at 3.29 Å", "energy_meV_per_magnetic_atom": -125}, {"order": "spins opposed in 2/3 of the Cr–Cr pairs at 3.26 Å and 2/3 at 3.29 Å", "energy_meV_per_magnetic_atom": -84}, {"order": "spins opposed in all of the Cr–Cr pairs at 3.26 Å and 1/3 at 3.29 Å", "energy_meV_per_magnetic_atom": -38}, {"order": "parallel spins (1.3 μB on Cr)", "energy_meV_per_magnetic_atom": 0}]}, "measured": ["Measured on CrAlGe (TiSi2 type, Fddd): saturation moment per atom 0.137 μB (5 K, spontaneous moment)."], "structure": {"cell": {"a": 4.759, "c": 6.739}, "sites": [["Cr", "3a", 0.1651, 0.8349, "2/3"], ["Al", "3a", 0.5041, 0.4959, "2/3"], ["Ge", "3a", 0.8329, 0.1671, "2/3"]], "relaxed_in": "r²SCAN", "starting_structure": "a guess, made by putting other elements into another crystal's structure, and relaxing or resizing it with learned potentials"}, "ground_state": {"method": "r²SCAN", "program": "dft", "energy_above_hull_meV_per_atom": 116}, "notes_on_the_results": {"notes": ["By their coarse meshes of k-points, the list's energies can be several meV off.", "Another structure of this formula, one built by analogy with a form of MnAlGe, in space group P4/nmm, lies 58 meV per atom below the crystal.", "Spins are opposed in all of the Cr–Cr pairs at 3.26 Å and in all at 3.29 Å. The spins form alternating (001) layers, 2.2 Å apart.", "This is the lowest state found from 21 collinear starts. The list's distances and energies, per Cr, are from rougher runs with fewer k-points, on one structure close to the final one. With the two compared states relaxed and with the full k-points, this state lies 59 meV per Cr below parallel spins. The list leaves out further states, from −32 up."]}}